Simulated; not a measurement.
{"subject": "Segregation of O as an interstitial, at charge 0, to the Σ5 (210)[001] symmetric tilt boundary of Si (diamond)", "series": ["Guests as interstitials at the Σ5 (210)[001] symmetric tilt boundary of Si (diamond), in which the guest or its charge changes", "O as an interstitial, at charge 0, at the grain boundaries of Si (diamond), in which the boundary changes"], "method": "Plane-wave PAW r²SCAN, at a cutoff of 540 eV, with no spin–orbit coupling, zero-point energy or entropy. The periodic cell has 144 sites and one guest for every 0.99 nm² of the boundary, 10.2 Å from its images. Its size is fixed, and its second boundary is 14.6 Å away. The learned potential PET-MAD proposed forms at the boundary from 80 starts. r²SCAN relaxed 9 of those forms, mostly the likeliest to be lowest, and then 6 distortions of its lowest. The perfect crystal, in a cell of 216 sites, was searched likewise. Throughout, the perfect crystal included, the guest is an added atom. It may prefer another sort of site, which isn't compared here. A guest beside a vacancy wasn't tried, and a large one may lie lower there. Relaxations ran to 0.015 eV/Å, looser than the program's default, on 5 k-points with a Gaussian smearing of 0.01 eV. Each energy is a single point, with a search for lower electronic states, extrapolated to no smearing. The other cells' meshes are about as dense. The other methods are such single points on r²SCAN's lowest structures, scaled to their own volume of Si: HSE06 (510 eV, lengths × 0.999), DD-PBE0 (510 eV, lengths × 1.0024) and PBEsol (510 eV, lengths × 0.9978). DD-PBE0 is the dielectric-dependent hybrid, with 8.5% of exact exchange, from r²SCAN's ε∞ of the crystal. The hybrids' search is the program's lighter one, without its test of stability. Levels are one-electron energies, averaged over the k-points and counted from the perfect crystal's valence edge in the same method. Up to four near the gap are listed, if they lie in it or have a fifth of their weight near the guest. Neighbours are an element's atoms up to 1.25 times as far as its nearest. A Bader charge is left out where the program warned that the basins are ill-defined. A segregation energy is a form's energy less that of the guest's lowest form in the perfect crystal, so a negative one means that the boundary binds it. Whether the guest would dissolve or precipitate isn't tested.", "known_errors": "In our tests on 11 cases in semiconductors, twice the area moved the lowest segregation energy by 0.02 eV on average (5% of the mean size, and at most 0.15 eV). Harder searches on other potentials found a form over 0.05 eV lower, in the bulk or at the boundary, in none of 20 random cases.", "lab_check": "Too few measurements could be compared to pass or fail our segregation energies in semiconductors. The mean error of r²SCAN was 0.62 eV for 3 enthalpies in polycrystalline Si (52% of their size, with all of ours too weakly bound). The median of three of our higher-energy boundaries stood for a polycrystal.", "clean_boundary": {"method": "r²SCAN", "crystal": "diamond", "sigma": 5, "disorientation_deg": 36.87, "energy_J_m2": 0.424, "excess_volume_A": 0.03, "work_of_separation_J_m2": 2.96, "roomiest_hole_radius_A": 2.53, "roomiest_hole_radius_in_the_bulk_A": 2.36, "repeat_in_coincidence_cells": 1, "found_by": "A search of 1,396 trials on interatomic potentials, ranked by the learned PET-MAD, varied the grains' slide, the boundary's number of atoms and its repeat, at the crystal's composition. r²SCAN relaxed the lowest candidates, and this is the lowest of those that ended soundly, or the simplest that ties with it."}, "gap_of_the_perfect_crystal_eV": {"r²SCAN": 0.77, "HSE06": 1.14, "DD-PBE0": 0.99, "PBEsol": 0.47}, "in_the_perfect_crystal": [{"form": "interstitial", "r²SCAN": {"nearest_site_of_the_clean_cell_A": 1.19, "guest_to_neighbours_A": {"Si": [1.61, 1.61]}, "guest_Voronoi_volume_A3": 18.9, "largest_move_of_the_host_A": 0.42, "guest_Bader_charge_e": -1.73, "levels": []}, "HSE06": {"levels": []}}], "at_the_boundary": [{"form": "interstitial, on the plane", "such_places_per_nm2": 3.02, "r²SCAN": {"nearest_site_of_the_clean_cell_A": 1.36, "guest_to_neighbours_A": {"Si": [1.65, 1.65]}, "guest_Voronoi_volume_A3": 19.5, "largest_move_of_the_host_A": 0.33, "levels": [], "segregation_energy_eV": -0.82}, "HSE06": {"levels": []}}, {"form": "interstitial, 1.8 Å from the plane", "such_places_per_nm2": 6.04, "r²SCAN": {"nearest_site_of_the_clean_cell_A": 1.26, "guest_to_neighbours_A": {"Si": [1.64, 1.64]}, "guest_Voronoi_volume_A3": 18.4, "largest_move_of_the_host_A": 0.4, "guest_Bader_charge_e": -1.71, "levels": [], "segregation_energy_eV": -0.74}}, {"form": "interstitial, on the plane", "such_places_per_nm2": 3.02, "r²SCAN": {"nearest_site_of_the_clean_cell_A": 1.4, "guest_to_neighbours_A": {"Si": [1.65, 1.65]}, "guest_Voronoi_volume_A3": 17.2, "largest_move_of_the_host_A": 0.34, "levels": [], "segregation_energy_eV": -0.29}}, {"form": "interstitial, 3.7 Å from the plane", "such_places_per_nm2": 6.04, "r²SCAN": {"nearest_site_of_the_clean_cell_A": 1.25, "guest_to_neighbours_A": {"Si": [1.63, 1.63]}, "guest_Voronoi_volume_A3": 18.1, "largest_move_of_the_host_A": 0.4, "guest_Bader_charge_e": -1.72, "levels": [], "segregation_energy_eV": -0.28}}, {"form": "interstitial, 0.5 Å from the plane", "such_places_per_nm2": 6.04, "r²SCAN": {"nearest_site_of_the_clean_cell_A": 1.27, "guest_to_neighbours_A": {"Si": [1.63, 1.64]}, "guest_Voronoi_volume_A3": 17.4, "largest_move_of_the_host_A": 0.38, "levels": [], "segregation_energy_eV": -0.23}}, {"form": "interstitial, 0.8 Å from the plane", "such_places_per_nm2": 6.04, "r²SCAN": {"nearest_site_of_the_clean_cell_A": 1.39, "guest_to_neighbours_A": {"Si": [1.64, 1.65]}, "guest_Voronoi_volume_A3": 18.9, "largest_move_of_the_host_A": 0.32, "guest_Bader_charge_e": -1.71, "levels": [], "segregation_energy_eV": -0.2}}], "lowest_form": {"segregation_energy_eV": {"r²SCAN": -0.82, "HSE06": -0.81, "DD-PBE0": -0.77, "PBEsol": -0.73}, "agreement": "The methods agree on the sign. In r²SCAN, HSE06, DD-PBE0 and PBEsol the boundary binds the guest. They span 0.09 eV, or 11% of the largest.", "RPA": {"method": "The RPA on r²SCAN's closed-shell orbitals and structures, at 510 eV, with the guest at the boundary and in a grain's middle. Its 2×2×1 mesh and its screening cutoff of 250 eV weren't converged. Its difference from r²SCAN on that mesh is added to r²SCAN's value.", "segregation_energy_eV": -0.83}}, "structure": {"about": "The lowest form at the boundary, relaxed in r²SCAN, in Å, from the guest outwards. The boundary is normal to z.", "cell": [[8.166, 6.087, 0.0], [-8.166, 6.087, 0.0], [0.0, 0.0, 29.277]], "atoms": "O 0.00 0.00 0.00; Si 0.65 0.62 -1.38; Si -0.65 0.62 1.38; Si -1.87 -1.23 2.02; Si 1.87 -1.23 -2.02; Si -1.85 2.52 0.78; Si 1.85 2.52 -0.78; Si -0.91 1.29 -3.04; Si 0.91 1.29 3.05; Si -2.72 -2.18 0.04; Si 2.72 -2.18 -0.04; Si -0.91 -3.55 -0.76; Si 0.91 -3.55 0.76; Si 0.00 3.84 0.00; Si 0.39 -2.95 -2.60; Si -0.39 -2.95 2.60; Si -3.66 -1.16 -1.85; Si 3.66 -1.16 1.86; Si -2.28 -0.53 -3.66; Si 2.28 -0.53 3.66; Si -3.64 2.51 -0.77; Si 3.64 2.51 0.77; Si -2.32 3.13 -2.59; Si 2.32 3.13 2.60; Si -3.24 -0.55 3.75; Si 3.25 -0.55 -3.75; Si -0.96 -2.36 -4.39; Si 0.96 -2.36 4.39; Si -4.97 0.62 -1.11; Si 4.97 0.62 1.11; Si -3.14 3.16 2.59; Si 3.15 3.16 -2.59; Si 0.42 1.88 -4.90; Si -0.42 1.88 4.90; Si -0.95 4.90 -1.86; Si 0.96 4.90 1.86; Si -4.53 1.27 2.97; Si 4.53 1.27 -2.97; Si 1.80 0.07 -5.52; Si -1.80 0.07 5.52; Si 1.77 3.73 -4.38; Si -1.77 3.73 4.38; Si -5.94 0.63 1.11; Si 5.94 0.63 -1.11; Si 0.43 -1.75 -6.17; Si -0.43 -1.74 6.17; Si -3.66 0.06 -5.49; Si 3.66 0.06 5.49; Si 0.44 5.54 -3.65; Si -0.44 5.54 3.66; Si -4.53 -2.39 4.42; Si 4.53 -2.39 -4.42; Si -2.31 -4.22 -4.85; Si 2.32 -4.22 4.85; Si -6.38 1.26 -2.96; Si 6.38 1.26 2.96; Si -0.92 2.47 -6.73; Si 0.92 2.47 6.73; Si -5.04 1.86 -4.84; Si 5.04 1.86 4.85; Si -2.31 0.67 -7.33; Si 2.32 0.67 7.33; Si 1.78 -3.61 -6.68; Si -1.77 -3.61 6.69; Si -2.26 4.33 -6.20; Si 2.26 4.33 6.20; Si -3.13 0.67 7.35; Si 3.14 0.67 -7.35; Si -0.95 -1.13 -7.98; Si 0.95 -1.13 7.98; Si -5.01 -1.74 -6.17; Si 5.01 -1.74 6.17; Si -4.50 2.47 6.69; Si 4.50 2.47 -6.69; Si -7.23 0.06 5.49; Si 7.23 0.06 -5.49; Si 0.44 3.09 -8.53; Si -0.44 3.09 8.53; Si 0.41 -5.42 -7.33; Si -0.40 -5.42 7.33; Si -4.50 -1.14 7.99; Si 4.50 -1.14 -7.98; Si -2.29 -3.00 -8.50; Si 2.30 -3.00 8.50; Si 1.79 1.27 -9.19; Si -1.79 1.27 9.19; Si 3.15 -3.00 -8.50; Si -3.15 -3.00 8.50; Si 0.40 -0.52 -9.82; Si -0.39 -0.52 9.82; Si -3.66 1.27 -9.17; Si 3.66 1.27 9.17; Si -6.39 -1.13 -7.98; Si 6.39 -1.13 7.98; Si -0.94 -4.81 -9.17; Si 0.94 -4.81 9.17; Si 1.75 -2.39 -10.28; Si -1.75 -2.39 10.28; Si -0.97 3.70 -10.29; Si 0.97 3.70 10.29; Si -5.04 -0.52 -9.81; Si 5.05 -0.52 9.82; Si -3.69 -2.39 -10.28; Si 3.69 -2.39 10.28; Si -2.29 1.88 -11.00; Si 2.29 1.88 11.00; Si -5.84 -0.52 9.82; Si 5.84 -0.52 -9.82; Si 3.16 1.88 -11.01; Si -3.16 1.88 11.01; Si -0.93 0.07 -11.69; Si 0.94 0.08 11.69; Si 0.44 -4.21 -11.00; Si -0.43 -4.21 11.00; Si -2.34 -1.80 -12.06; Si 2.34 -1.79 12.06; Si -4.51 0.07 11.70; Si 4.51 0.07 -11.70; Si 3.11 -1.80 -12.06; Si -3.10 -1.80 12.06; Si 0.39 4.29 -12.07; Si -0.39 4.29 12.07; Si 1.76 2.53 -12.78; Si -1.76 2.53 12.79; Si -0.96 -3.56 -12.78; Si 0.97 -3.56 12.78; Si -6.38 0.08 -11.69; Si 6.38 0.08 11.69; Si -3.69 2.53 -12.78; Si 3.69 2.53 12.78; Si 0.48 0.73 -13.53; Si -0.48 0.73 13.53; Si 1.81 -1.16 -13.88; Si -1.81 -1.16 13.88; Si -3.63 -1.16 -13.88; Si 3.63 -1.16 13.88; Si -4.96 0.73 -13.53; Si 4.97 0.73 13.53; Si -0.91 4.93 -13.88; Si 0.91 4.93 13.88; Si -5.92 0.73 13.54; Si 5.93 0.73 -13.54; Si 0.00 -2.54 -14.64; Si -2.72 3.55 -14.63; Si 2.72 3.55 14.63"}, "run_times": ["relaxations with the learned potential PET-MAD, which propose the guest's sites, 2 runs (144 to 216 atoms): 164 to 289 s each on 16 vCPUs (AMD EPYC, Intel Xeon).", "r²SCAN relaxation, 28 runs (144 to 217 atoms): 127 to 891 s each on 8 vCPUs (AMD EPYC, Intel Xeon).", "r²SCAN single point, with a search for lower electronic states, in the DFT code, 2 runs (216 to 217 atoms): 23 to 24 s each on one H200.", "r²SCAN band edges of the perfect crystal (2 atoms): 3 s on 16 vCPUs (AMD EPYC).", "r²SCAN single point, with a search for lower electronic states, in the DFT code, 11 runs (144 to 145 atoms): 470 to 1,504 s each on 8 vCPUs (AMD EPYC, Intel Xeon).", "r²SCAN single point, with a search for lower electronic states, in the DFT code, in which at least one calculation stopped for want of memory, 2 runs: 397 to 1,545 s each on 8 vCPUs (AMD EPYC, Intel Xeon).", "r²SCAN single point, with a search for lower electronic states, in the DFT code (145 atoms): 14 s on one H100.", "r²SCAN single point, with a search for lower electronic states, in the DFT code (145 atoms): 438 s on 16 vCPUs (Intel Xeon).", "HSE06 stresses of the perfect crystal, for its lattice, in the DFT code (2 atoms): 7 s on 16 vCPUs (AMD EPYC).", "HSE06 single point, with a search for lower electronic states, in the DFT code, 2 runs (216 to 217 atoms): 44 to 52 s each on one H200.", "HSE06 band edges of the perfect crystal (2 atoms): 4 s on 16 vCPUs (AMD EPYC).", "r²SCAN electronic permittivity of the perfect crystal (2 atoms): 3 s on 16 vCPUs (AMD EPYC).", "DD-PBE0 stresses of the perfect crystal, for its lattice, in the DFT code (2 atoms): 12 s on 16 vCPUs (AMD EPYC).", "DD-PBE0 single point, with a search for lower electronic states, in the DFT code, 2 runs (216 to 217 atoms): 52 s each on one H200.", "DD-PBE0 band edges of the perfect crystal (2 atoms): 6 s on 16 vCPUs (AMD EPYC).", "PBEsol stresses of the perfect crystal, for its lattice, in the DFT code (2 atoms): 3 s on 16 vCPUs (AMD EPYC).", "PBEsol single point, with a search for lower electronic states, in the DFT code (217 atoms): 14 s on one H200.", "PBEsol single point, with a search for lower electronic states, in the DFT code, 3 runs (144 to 216 atoms): 12 to 15 s each on one H100.", "PBEsol band edges of the perfect crystal (2 atoms): 3 s on 16 vCPUs (AMD EPYC).", "RPA single point on r²SCAN's orbitals in the DFT code, 2 runs (145 atoms): 250 to 270 s each on one H100.", "HSE06 single point, with a search for lower electronic states, in the DFT code, 2 runs (144 to 145 atoms): 31 to 41 s each on one H100.", "DD-PBE0 single point, with a search for lower electronic states, in the DFT code, 2 runs (144 to 145 atoms): 33 to 39 s each on one H100.", "PBEsol single point, with a search for lower electronic states, in the DFT code, in which at least one calculation stopped for want of memory, 2 runs: 385 to 440 s each on 8 vCPUs (AMD EPYC 9755, Intel Xeon 6975P-C)."]}